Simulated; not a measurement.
{"formula": "Cu2PtS4", "space_group": "Imma", "property": "electric field gradients and quadrupole couplings", "method": {"name": "r²SCAN", "program": "dft", "known_error": "In our tests on 74 crystals, 83 quadrupole couplings of various elements lay typically 10% from the measured ones, and within 25% four times in five, though small ones can be far off."}, "notes": ["The gradients are for atoms at rest. Vzz is the tensor's principal value of largest size. A coupling is the size of eQVzz/h, for the isotope's tabulated quadrupole moment Q (Stone, IAEA, INDC(NDS)-0833, 2021). A site's number counts its element's sites in the structure's order.", "Spin–orbit coupling is left out, which can move the gradients at and beside Pt. In our tests it moved some heavy elements' by next to nothing, and Bi's in Bi₂Se₃ by over half."], "caution": "Some of these results are doubtful; see the notes after them.", "values": {"sites": {"Cu1": {"Vzz_1e21_V_per_m2": -6.61, "asymmetry": 0.04, "Vzz_axis": "along c", "isotope": "63Cu", "quadrupole_coupling_size_MHz": 35.2, "highest_NQR_line_MHz": 17.6}, "Cu2": {"Vzz_1e21_V_per_m2": -1.17, "asymmetry": 0.3, "Vzz_axis": "along a", "isotope": "63Cu", "quadrupole_coupling_size_MHz": 6.24, "highest_NQR_line_MHz": 3.17}, "Pt": {"Vzz_1e21_V_per_m2": null}, "S1": {"Vzz_1e21_V_per_m2": 4.17, "asymmetry": 0.34, "isotope": "33S", "quadrupole_coupling_size_MHz": 6.99, "highest_NQR_line_MHz": 3.56}, "S2": {"Vzz_1e21_V_per_m2": -10.2, "asymmetry": 0.27, "isotope": "33S", "quadrupole_coupling_size_MHz": 17.2, "highest_NQR_line_MHz": 8.69}}}, "structure": {"cell": {"a": 6.698, "b": 6.943, "c": 10.33}, "sites": [["Cu", "4c", 0.25, 0.25, 0.25], ["Cu", "4e", 0, 0.25, 0.6518], ["Pt", "4a", 0, 0, 0], ["S", "8h", 0, 0.0228, 0.2296], ["S", "8i", 0.2438, 0.25, -0.0012]], "relaxed_in": "r²SCAN", "starting_structure": "a calculated one from the Alexandria database"}, "ground_state": {"method": "r²SCAN", "program": "dft", "energy_above_hull_meV_per_atom": 43, "magnetic_order": "none"}, "notes_on_the_results": {"notes": ["In 10²¹ V/m², Vzz comes out as −6.43 (asymmetry 0.61) at Pt. That isn't given as a value, since it's what is left of large parts that cancel, on which our codes have disagreed.", "By Löwdin's projections, Cu1's d orbitals hold 9.51 electrons, and dxy + dx²−y² − (dxz + dyz)/2 − dz² is −0.27, with z along the axis of Vzz; Cu2's d orbitals hold 9.66 electrons, and dxy + dx²−y² − (dxz + dyz)/2 − dz² is −0.04, with z along the axis of Vzz. These counts move charge from anions to cations, so they compare only between sites with like neighbours, and to about 0.03 electron. A positive imbalance makes Vzz more positive, but uneven p orbitals, which aren't counted, often outweigh it.", "At S1 and S2, a coarser mesh of k-points may change the gradient by up to a quarter, or by 0.04 × 10²¹ V/m² where it is small."]}, "run_times": {"this_property": ["r²SCAN single point with electric field gradients, 2 runs (14 atoms): 9 s (384 k-points) and 13 s (784 k-points) on 16 vCPUs.", "r²SCAN single point (14 atoms, 384 k-points): 14 s on 16 vCPUs (Intel Xeon).", "Together these used 9.6 vCPU-minutes."]}}